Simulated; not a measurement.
{"formula": "DyAuPb", "space_group": "F-43m", "property": "optical response and colour of a metal", "method": {"name": "r²SCAN", "program": "our DFT code", "known_error": "In our tests on 21 metals, its reflectance near 633 nm missed the measured one by 4 percentage points in the median, but by 19 to 28 in copper, TiN and AuAl₂, and in an earlier test by 38 in VN."}, "notes": ["The spectrum is that of independent particles, without local fields or spin–orbit coupling. The free electrons' damping isn't calculated, but taken as 0.1 eV. The transitions between bands are smeared by 0.1 eV, and their lifetimes, which would smooth peaks and dips, are left out.", "A reflectance is a flat surface's at normal incidence, and the colour is that of its mirror reflection in daylight. They and ε are means over polarisations. The film is free-standing and has that mean ε, and the sunlight is AM1.5G. The sphere is far smaller than the wavelength, and a value for a range is a mean over photon energy.", "r²SCAN puts the filled d bands of Au too high, so any transitions from them begin too low, in a true metal by some tenths of an eV. The 4f electrons of Dy are held in the core, so every transition from or to them is missing.", "The remaining notes are on the crystal's structure and ground state.", "Dy is calculated as trivalent, with its 4f electrons held in the core, so their moment and levels are left out. Its PAW file is pslibrary's, regenerated with an added f projector that was set by agreement with VASP.", "The ground state's values with spin–orbit coupling are our DFT code's without it, plus the changes that VASP finds in r²SCAN, since our DFT code can't add it with our PAW files that hold 4f electrons in the core."], "caution": "Some of these results are doubtful; see the notes after them.", "structure": {"cell": {"a": 6.775}, "sites": [["Dy", "4a", 0, 0, 0], ["Au", "4c", 0.25, 0.25, 0.25], ["Pb", "4b", 0.5, 0.5, 0.5]], "relaxed_in": "r²SCAN", "starting_structure": "a measured one from the Crystallography Open Database"}, "values": {"unscreened_plasma_energy_of_free_electrons_eV": null, "lowest_plasmon_eV": null, "interband_onset_eV": null, "reflectance_percent": {"450 nm": 53, "550 nm": 57, "633 nm": 57, "650 nm": 57}, "permittivity_at_633_nm": {"ε1": 12, "ε2": 32}, "interband_ε2": {"0.5 eV": 8.6, "0.75 eV": 11, "1 eV": 12, "1.25 eV": 15, "1.5 eV": 26, "2 eV": 32, "3 eV": 14, "5 eV": 7.9}, "colour_CIELAB": {"L*": 80, "a*": -1, "b*": 4, "C*": 4}, "sunlight_absorbed_by_an_opaque_piece_percent": 47, "daylight_through_a_10_nm_film_percent": 16, "absorption_of_a_small_sphere_in_water_um2_per_um3": {"400 to 700 nm": 12, "700 to 1350 nm": 2.1}, "mean_interband_ε2_from_800_to_2500_nm": 14}, "ground_state": {"method": "r²SCAN", "program": "our DFT code", "energy_above_hull_meV_per_atom": 0, "magnetic_order_without_4f_moments": "none"}, "notes_on_the_results": {"notes": ["In this method it is a semimetal, whose few free carriers depend on how the Fermi level is smeared. Their plasma energy comes out about 0.5 eV, which is too rough to count as a value, and the plasmon gets none either.", "Up to 8 eV, the mean ε₂ of the transitions between bands has local peaks of 32 at 1.9 eV, 17 at 3.7 eV and 4.7 at 6.1 eV. It is already over 1 at 0.3 eV, the lowest energy that is looked at, so no onset is given.", "Between 0.5 and 5 eV, a small sphere of it in water absorbs with its most prominent peak at 4.44 eV, where its cross-section for each volume is 49 μm² per μm³ and ε is −3.0 + 9.7i. By 5 eV that cross-section has risen further, to 68. The sphere's plasmon needs ε₁ near −3.5 and a small ε₂.", "The remaining notes are on the crystal's structure and ground state.", "The ground state's bands, in r²SCAN, touch or overlap only slightly, and that functional can close a real gap."]}, "run_times": {"this_property": ["Our DFT code, r²SCAN single point with independent-particle optics (3 atoms, 9×9×9 k-mesh, 28 empty bands): 56 s on 4 vCPUs (AMD EPYC)."]}}